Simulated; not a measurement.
{"formula": "BaCu3InS4", "space_group": "Ama2", "property": "surface energy and band edges", "of": {"face": "(1 1 0)", "termination": "3 S, with CuS at 0.12 Å beneath it as cut"}, "method": {"name": "r²SCAN on a slab, with HSE06 for the band edges that are marked so", "program": "dft", "known_error": "In our tests on ten faces, ionisation energies were on average 0.4 eV off in HSE06 and 0.8 in r²SCAN, and up to 1.1 and 1.7 too low (MgO), and seven faces' affinities 0.3 and 0.4 eV off on average, and up to 0.9 and 1.2; the surface energy is untested."}, "notes": ["The cut breaks 7.9 Ba–S (3.22 to 3.26 Å), 6.0 Cu–S (2.27 to 2.40 Å) and 2.0 In–S (2.51 Å) bonds per nm², for the two new faces together.", "The slab is bare and stoichiometric. A learned potential (PET-OMat) chose its cut and starting positions, from which r²SCAN relaxed it, with its middle held. A reconstruction may have been missed.", "The remaining notes are on the crystal's structure and ground state.", "r²SCAN puts Cu's and Ag's filled d levels too high, so such a compound's gap is typically 0.6 to 1.1 eV too narrow, and can close."], "caution": "Some of these results are doubtful; see the notes after them.", "values": {"surface_energy_J_per_m2": 0.38, "ionisation_energy_eV": 4.8, "electron_affinity_eV": 3.65, "ionisation_energy_hse06_eV": 5.45, "electron_affinity_hse06_eV": 3.42, "gap_at_face_eV": 1.15, "tensile_surface_stress_averaged_over_directions_N_per_m": 1.0, "outer_atoms_move_out_from_slab_middle_A": {"S": {"least": 0.01, "greatest": 0.19}}}, "structure": {"cell": {"a": 10.557, "b": 10.763, "c": 6.684}, "sites": [["Ba", "4a", 0, 0, 0], ["Cu", "4b", 0.25, 0.1126, 0.2976], ["Cu", "8c", 0.1234, 0.2136, 0.5879], ["In", "4b", 0.25, 0.3653, 0.0888], ["S", "4b", 0.25, 0.0754, 0.7508], ["S", "4b", 0.25, 0.4056, 0.7296], ["S", "8c", 0.0738, 0.248, 0.2547]], "relaxed_in": "r²SCAN", "starting_structure": "a calculated one from the Open Quantum Materials Database", "slab": {"atoms": 90, "thickness_A": 18.8, "surface_cell": {"a": 6.68, "b": 15.08, "gamma": 90.0}}}, "ground_state": {"method": "r²SCAN", "program": "dft", "energy_above_hull_meV_per_atom": 12, "magnetic_order": "none"}, "notes_on_the_results": {"notes": ["Relaxing forms new Cu–S bonds of 2.15 Å in place of severed ones.", "It moves Cu atoms by up to 2.5 Å, so the values are of a face that has rearranged, and may no longer end as it was cut."]}, "run_times": {"this_property": ["The learned potential PET-OMat, first guess at the structure, which DFT may not use (18 atoms): 6 s on 4 vCPUs (AMD EPYC).", "The learned potential PET-OMat, screening and relaxations of candidate slabs, 3 runs (at most 128 atoms): from 51 s (1 face) to 5.7 min (13 faces) on 16 vCPUs (Intel Xeon), summing to 8.8 min.", "r²SCAN relaxation in a fixed cell, 7 runs (cell with vacuum): from 38 s (54 atoms, 6 k-points, 6 steps) to 5.2 min (72 atoms, 18 k-points, 8 steps) on 16 vCPUs (Intel Xeon), summing to 15 min.", "r²SCAN single point, 12 runs: from 33 s (54 atoms, 6 k-points, cell with vacuum) to 11 min (144 atoms, 27 k-points, cell with vacuum) on 16 vCPUs (Intel Xeon), summing to 45 min.", "r²SCAN single point, 7 runs: from 37 s (18 atoms, 40 k-points) to 62 s (36 atoms, 20 k-points) on 4 vCPUs (Intel Xeon), summing to 5.7 min.", "r²SCAN single point with band energies, 2 runs (6 k-points, bands at 14 k-points, cell with vacuum): 1.9 min (72 atoms) and 3.1 min (90 atoms) on 16 vCPUs (Intel Xeon).", "r²SCAN single point with band energies, 2 runs (18 atoms, bands at 1 k-point): 17 s (18 k-points) and 31 s (63 k-points) on 4 vCPUs (Intel Xeon).", "HSE06 single point with band energies (18 atoms, 63 k-points, bands at 1 k-point): 1.7 min on 16 vCPUs (AMD EPYC).", "HSE06 single point, 3 runs (cell with vacuum): from 64 s (36 atoms, 4 k-points) to 21 min (54 atoms, 8 k-points) on 16 vCPUs (Intel Xeon), summing to 23 min.", "Together these used 27 vCPU-hours.", "These runs were for 4 cuts of its faces together."]}}